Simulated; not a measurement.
{"formula": "TiNiRhSn", "space_group": "I-4m2", "property": "Bader charges", "method": {"name": "r²SCAN, with Bader's analysis of the density", "program": "our DFT code", "known_error": "In our tests on over 100 crystals, our DFT code's and VASP's mean charges of an element differed by 0.01 e in the median, and by about 0.3 e at most, in perchlorates, where our DFT code's match a calculation with all the electrons."}, "notes": ["A Bader charge is not an oxidation state: in a salt it's usually smaller, and in an alloy it also counts how the atoms share the space.", "Our own script averages the atoms' charges, and gives any maximum of the density on a bond between two like atoms of a non-metal or metalloid to those atoms.", "Electrons between the atoms, as in an electride, count as an atom's unless the density has a maximum there.", "The values leave out spin–orbit coupling.", "The remaining notes are on the crystal's structure and ground state.", "r²SCAN can give a metal moments that are too large, or that the real one lacks, and can choose the wrong order."], "values": {"mean_charges_e": {"Ti": 1.41, "Ni": -0.39, "Rh": -1.17, "Sn": 0.15}, "mean_basin_volumes_Å3": {"Ti": 9.9, "Ni": 13.6, "Rh": 18.9, "Sn": 17.3}}, "structure": {"cell": {"a": 4.121, "c": 7.038}, "sites": [["Ti", "2a", 0, 0, 0], ["Ni", "2c", 0, 0.5, 0.25], ["Rh", "2d", 0, 0.5, 0.75], ["Sn", "2b", 0, 0, 0.5]], "relaxed_in": "r²SCAN", "starting_structure": "a calculated one from the Alexandria database"}, "ground_state": {"method": "r²SCAN", "program": "our DFT code", "energy_above_hull_meV_per_atom": 68, "magnetic_order": "ferromagnetic"}, "run_times": {"this_property": ["Our DFT code, r²SCAN single point with Bader charges (4 atoms, 3,456 k-points, spin-polarised): 3.5 min on 4 vCPUs (Intel Xeon)."]}}